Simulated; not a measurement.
{"formula": "C10H8N6Se2Zn", "space_group": "Cmce", "property": "refractive index and optical absorption", "method": {"name": "r²SCAN+rVV10 by independent particles, moved to HSE06's gap, without excitons, local fields, phonons or spin–orbit coupling", "program": "dft", "known_error": "In our tests on 54 crystals with direct gaps over 1.2 eV, it missed the refractive index measured below the gap by 3% on average, while Abbe numbers were about a quarter too high, and absorption near the edge was often only half the measured."}, "notes": ["Local fields would lower the index and the absorption most for light polarised perpendicular to its layers. In our tests on four layered semiconductors, that index less the one within the layers was 0.2 to 0.6 too high, so a large birefringence may be half the real one, and a small one many times too small or of the wrong sign.", "The onsets share the error of HSE06's gap. In our tests on 150 semiconductors to which it gave 1 to 4 eV, HSE06 missed the measured gap by 0.3 eV on average, and was up to about 1 eV too narrow in ionic ones.", "Coordinates of k are in the reciprocal axes of the conventional cell.", "The remaining notes are on the crystal's structure and ground state.", "The gap in r²SCAN+rVV10 is typically 20 to 30% too narrow, by our tests."], "caution": "Some of these results are doubtful; see the notes after them.", "structure": {"cell": {"a": 9.405, "b": 15.651, "c": 8.78}, "sites": [["Zn", "4a", 0, 0, 0], ["C", "8e", 0.25, 0.0254, 0.25], ["C", "8e", 0.25, 0.1962, 0.25], ["C", "8f", 0, 0.1194, 0.7293], ["C", "16g", 0.1728, 0.15, 0.1445], ["N", "8f", 0, 0.1021, 0.86], ["N", "16g", 0.1672, 0.0645, 0.1482], ["H", "8e", 0.25, 0.2654, 0.25], ["H", "8e", 0.25, 0.4563, 0.25], ["H", "16g", 0.1129, 0.1814, 0.0553], ["Se", "8f", 0, 0.1435, 0.5339]], "relaxed_in": "r²SCAN+rVV10", "starting_structure": "a measured one from the Crystallography Open Database"}, "values": {"refractive_index_at_long_wavelengths": 1.87, "electronic_permittivity": 3.51, "refractive_index_at_589_nm": 1.94, "refractive_index_at_589_nm_by_polarisation": {"along a": 1.74, "along b": 1.88, "along c": 2.16}, "birefringence_at_long_wavelengths": 0.361, "birefringence_at_589_nm": 0.411, "abbe_number": 18, "onset_of_direct_absorption_at_1_per_μm_eV": 3.14, "onset_above_band_gap_eV": 0.11, "onset_of_direct_absorption_at_10_per_μm_eV": 3.93, "direct_absorption_at_589_nm_per_μm": 0, "efficiency_of_an_ideal_solar_cell_0.5_μm_thick_by_direct_absorption_percent": 2.9}, "ground_state": {"method": "r²SCAN+rVV10", "program": "dft", "energy_above_hull_meV_per_atom": 270, "magnetic_order": "none"}, "notes_on_the_results": {"notes": ["Every transition is moved up by 0.79 eV, which makes the least direct gap 3.10 eV, as in HSE06. The band gap in HSE06 is 3.03 eV, and without phonons nothing is absorbed between the two.", "The transition across r²SCAN+rVV10's least direct gap, at a point near k = (0, 0, 0.2), is weak: its Kane energy 2|p|²/m is 0.02 eV, as a mean over polarisations (0.00 along a, 0.00 along b and 0.06 along c). The first transition at that point whose mean Kane energy is 1 eV or more lies 2.33 eV higher.", "The polarisations' onsets lie close together: their spread, from where one reaches 1 per μm to where all do, is 0.02 eV.", "Up to 10 eV, the mean ε₂, smoothed by 0.1 eV, has 5 peaks, of which the lowest in energy and the most prominent are 1.1 at 4.0 eV, 9.1 at 5.9 eV, 3.4 at 7.0 eV and 1.9 at 8.4 eV.", "Sunlight (AM1.5G) offers 1.7 mA/cm² above the band gap of 3.03 eV, of which a film 500 nm thick on a mirror, with no reflection at its front, absorbs 1.1 by direct transitions. With only the radiative loss of a perfect absorber with that gap, a film's efficiency would be 2.9%.", "Spin–orbit coupling, which is left out, narrows the band gap by 0.06 eV, and may move the onsets by as much.", "The remaining notes are on the crystal's structure and ground state.", "Its volume ends 6% smaller and its cell's b ends 6% shorter than in the measured structure from which it began. The calculation leaves out thermal and zero-point expansion."]}, "run_times": {"this_property": ["HSE06 single point with band energies (54 atoms, 3×3×3 k-mesh, bands at 7 k-points): 42 s on 32 vCPUs (AMD EPYC).", "r²SCAN+rVV10 single point with independent-particle optics (54 atoms, 36 k-points, 268 bands, k·p interpolation between the k-points): 45 s on 16 vCPUs (AMD EPYC).", "r²SCAN+rVV10 single point with independent-particle optics (54 atoms, 36 k-points, 1 k-point for the optics, 73 empty bands): 38 s on 16 vCPUs (AMD EPYC).", "Together these used 45 vCPU-minutes."]}}